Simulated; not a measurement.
{"formula": "Al0.631Ga0.369P", "space_group": "F-43m", "property": "random alloy", "of": {"alloy": "Al1-xGaxP", "x": 0.369}, "method": {"name": "r²SCAN on a special quasirandom cell of 130 atoms, at 0 K and without the entropy of mixing; the gap is HSE06's without spin–orbit coupling, self-consistent on one k-point, plus what a dense mesh adds in the end members, and with degenerate band edges averaged", "program": "The DFT code, and icet 4.0 for the arrangement", "known_error": "In our tests on 14 alloys of tetrahedral semiconductors, the gap (with spin–orbit coupling, where that was calculated) was on average 0.2 eV narrower than the measured one (mostly at low temperature); outside the nitrides the bowing was on average 0.1 eV off, and usually too small; and six alloys' interaction parameters lay on average 0.03 eV from those fitted to phase diagrams, usually above."}, "notes": ["A point with no name holds a band edge of an end member, and in the alloy may lie on a valley's slope.", "The gap with spin–orbit coupling is HSE06's, less the 0.02 eV that the coupling takes from the end members' gaps in r²SCAN, in proportion.", "The distances are means over each shared site's 4 nearest atoms.", "Our list of phases has no other structure of this formula, so none was compared.", "Coordinates of k are in the reciprocal axes of the conventional cell."], "values": {"band_gap_eV": 2.27, "band_gap_with_spin_orbit_eV": 2.25, "gap_type": "indirect", "valence_top_at": "Γ", "conduction_bottom_at": "X", "least_direct_gap_at_the_points_calculated_eV": 3.51, "gaps_to_the_conduction_edge_at_other_points_eV": {"near k = (0.85, 0, 0)": 2.37}, "bowing_at_this_x_eV": 0.07, "end_members_gaps_in_this_structure_eV": {"AlP": 2.29, "GaP": 2.26}, "mixing_energy_meV_per_atom": 2.6, "interaction_parameter_eV_per_shared_site": 0.023, "formation_energy_eV_per_atom": -0.662, "density_g_per_cm3": 2.99, "volume_Å3_per_atom": 20.45, "volume_above_vegards_law_percent": 0.0, "mean_nearest_neighbour_distances_Å": {"Al–P": 2.37, "Ga–P": 2.37}}, "structure": {"cell": {"a": 5.47}, "sites": [[{"Al": 0.631, "Ga": 0.369}, "4a", 0, 0, 0], ["P", "4c", 0.25, 0.25, 0.25]], "relaxed_in": "r²SCAN", "starting_structure": "one between the relaxed AlP and GaP, both begun in the structure of AlP, which is a measured one from the Crystallography Open Database"}, "ground_state": {"method": "r²SCAN", "program": "dft", "energy_above_hull_meV_per_atom": 3}, "notes_on_the_results": {"notes": ["The structure is the supercell's average, in AlP's symmetry, and the atoms lie up to 0.01 Å from its sites. A learned potential took the relaxation's first steps, and DFT finished it.", "The formation energy is relative to fcc Al, α-Ga and black P (measured enthalpies start from red P or else from white P, which lies higher)."]}, "run_times": {"this_property": ["The learned potential PET-MAD, first guess at the structure, which DFT may not use, 2 runs (2 atoms): 10 to 13 s each on 4 vCPUs.", "r²SCAN single point, 6 runs (2 atoms): from 2 s (1,024 k-points) to 10 s (520 k-points) on 4 vCPUs, summing to 27 s.", "r²SCAN relaxation, 2 runs (2 atoms, 6×6×6 k-mesh, 4 steps): 4 to 5 s each on 4 vCPUs (Intel Xeon).", "r²SCAN relaxation (130 atoms, 2×2×2 k-mesh, 4 steps): 5.8 min on 16 vCPUs (AMD EPYC).", "r²SCAN single point with band energies, 9 runs (2 atoms): from 1 s (6×6×6 k-mesh, bands at 27 k-points) to 3 s (65 k-points, bands at 5 k-points) on 4 vCPUs, summing to 22 s.", "r²SCAN single point with band energies (130 atoms, 1 k-point, bands at 7 k-points): 6.1 min on 16 vCPUs (Intel Xeon).", "The learned potential PET-MAD, relaxations of the shaken end members, with the choice of their supercell (130 atoms): 52 s on 4 vCPUs (Intel Xeon).", "HSE06 single point with band energies, 4 runs (2 atoms, bands at 5 k-points): from 15 s (6×6×6 k-mesh) to 75 s (65 k-points) on 16 vCPUs, summing to 2.1 min.", "icet and the learned potential PET-MAD, search for a special quasirandom structure, and its relaxation to start DFT from (130 atoms): 41 s on 4 vCPUs (AMD EPYC).", "r²SCAN+SOC single point with band energies, 2 runs (2 atoms, 65 k-points, bands at 5 k-points): 8 to 9 s each on 4 vCPUs.", "HSE06 single point with unfolded bands (130 atoms, 1 k-point, bands at 3 k-points): 30 min on 32 vCPUs (Intel Xeon).", "Together these used 20 vCPU-hours.", "Its runs, timed or not, include those on its pure end members."]}}